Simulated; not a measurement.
{"material": "amorphous Al₄₄Y₂₃Hf₁₉Ti₁₄ oxide", "family": "amorphous high-κ oxides", "design": {"base": "Al", "second": "Hf", "second_percent": 19, "third": "Y", "third_percent": 23, "fourth": "Ti", "fourth_percent": 14, "nitrogen": 0}, "nominal_atomic_percent": {"Al": 16.51, "Hf": 7.13, "O": 62.48, "Ti": 5.25, "Y": 8.63}, "method": "One cell of this glass, which learned potentials quenched from the melt and DFT then relaxed. One cell's values scatter about the glass's. Springs kept the hot anions from pairing. So fast a quench leaves more disorder than a real glass has, and the composition may really crystallise or unmix. VASP then calculated the cells in r²SCAN+rVV10 at one k-point, without spin. A learned potential proposes how the ions follow a strain or a field, and directions in which it slides are pinned. That can leave one cell's modulus a fifth too high. The moduli are Voigt's averages, an upper bound. Neighbours are counted within 1.32 times the cation's usual distance to its three nearest anions, and their means are over the cations. The mean bond length averages each kind of bond's median. The formation energy is from the elements' crystals and molecules, with no correction. The electrons' responses are plain r²SCAN's. The spectrum is of independent electrons on a finer mesh, with the empty bands raised by HSE06's shift. Tauc's line is fitted where α is 30,000 to 200,000 per cm, and no gap is given where it ends well below the cells' lowest transitions. The index is at 633 nm, from ε∞ in a finite field, with that spectrum's dispersion.", "check_against_measurements": {"summary": "Against measurements on dense films and bulk glasses of oxides and oxynitrides, this method's mean error, and its root-mean-square error in a change, were: density 1% low and 5% (45 cases); Young's modulus 18% low and 21% (29 cases); index 1% high and 3% (34 cases); dielectric constant κ 3% low and 37% (76 cases); Tauc gap 13% low and 23% (31 cases, and 1 with no value). Over amorphous materials of all sorts, they were 1% high and 2% for 50 bond lengths, and 1% high and 13% for 53 coordination numbers. No formation energy or thermal conductivity was compared.", "properties": {"density": {"bar": "met", "least_change_taken_as_resolved": "12%"}, "Young's modulus": {"bar": "missed, with an error in a change of 21% (23% among films), against a bar of 11% and 64% for predicting no change", "least_change_taken_as_resolved": "26%"}, "refractive index": {"bar": "missed, with an error in a change of 4.1% among films, against a bar of 3.5% and 19% for predicting no change", "least_change_taken_as_resolved": "7%"}, "dielectric constant κ": {"bar": "missed, with an error in a change of 37% (45% among films), against a bar of 15% and 90% for predicting no change", "least_change_taken_as_resolved": "57%"}, "Tauc gap": {"bar": "missed, with an error in a change of 23%, against a bar of 9% and 39% for predicting no change", "least_change_taken_as_resolved": "26%"}, "mean bond length": {"bar": "missed, with an error in a change of 2.7% among films, against a bar of 2% and 22% for predicting no change", "least_change_taken_as_resolved": "4%"}, "mean coordination number": {"bar": "missed, with an error in a change of 13% (15% among films), against a bar of 10% and 69% for predicting no change", "least_change_taken_as_resolved": "17%"}}}, "atoms_in_the_cell": {"Al": 16, "Hf": 7, "O": 62, "Ti": 6, "Y": 8}, "density_g_per_cm3": 4.871, "youngs_modulus_gpa": 116.759, "mean_coordination": 5.243, "mean_bond_length_angstrom": 2.007, "formation_energy_ev_per_atom": -3.475, "bulk_modulus_gpa": 106.186, "shear_modulus_gpa": 44.336, "failures": [], "structure_from_the_learned_potential": {"cubic_cell_side_angstrom": 10.786, "positions_angstrom": {"Al": [[2.493, 2.114, 7.269], [4.206, 3.228, 9.347], [9.311, 0.023, 2.158], [7.292, 0.726, 4.804], [6.344, 8.143, 2.018], [1.236, 5.756, 7.526], [10.451, 0.766, 7.753], [0.036, 8.762, 6.453], [1.263, 8.308, 10.391], [4.684, 0.74, 7.285], [1.124, 3.767, 10.042], [7.581, 10.22, 10.588], [1.069, 9.512, 2.414], [6.417, 2.278, 0.161], [10.465, 1.272, 0.097], [8.5, 9.042, 4.467]], "Hf": [[9.737, 6.62, 9.091], [10.151, 3.102, 5.964], [2.333, 0.198, 10.108], [2.734, 10.294, 4.632], [8.623, 3.923, 10.287], [6.856, 8.894, 7.399], [6.801, 6.117, 3.933]], "O": [[9.128, 0.106, 0.352], [3.952, 8.686, 5.173], [9.913, 8.134, 5.049], [8.616, 5.442, 3.318], [7.436, 2.46, 9.564], [0.357, 0.614, 9.34], [5.255, 7.23, 3.29], [10.55, 3.47, 4.014], [2.385, 8.667, 3.225], [9.882, 1.724, 2.013], [5.133, 2.137, 8.32], [6.325, 4.629, 6.751], [1.364, 1.442, 0.678], [3.448, 1.031, 5.897], [1.16, 0.169, 3.491], [2.804, 3.554, 3.877], [0.216, 7.213, 7.446], [7.39, 3.494, 1.087], [10.327, 2.96, 10.288], [4.864, 3.104, 0.222], [7.255, 7.007, 5.677], [6.708, 6.409, 1.535], [8.199, 7.362, 8.038], [3.061, 0.697, 8.252], [8.336, 2.252, 5.158], [0.511, 5.109, 8.985], [6.04, 4.258, 3.471], [3.4, 3.567, 6.573], [5.217, 9.471, 2.198], [9.246, 5.723, 0.076], [3.363, 5.969, 2.282], [7.409, 9.82, 5.68], [1.96, 6.766, 10.759], [9.931, 10.058, 7.108], [2.869, 6.29, 7.392], [5.407, 7.233, 7.62], [7.7, 8.02, 3.273], [3.944, 0.423, 0.425], [2.43, 3.04, 9.085], [4.673, 4.876, 8.992], [1.553, 9.581, 0.752], [2.213, 9.087, 9.166], [10.136, 9.245, 2.312], [0.901, 4.647, 6.186], [6.034, 1.293, 6.064], [9.297, 2.105, 7.563], [6.541, 0.641, 0.68], [7.379, 10.009, 8.887], [8.387, 4.868, 8.562], [0.268, 6.523, 2.356], [5.072, 9.841, 7.493], [0.837, 1.82, 6.715], [6.339, 1.405, 3.371], [7.46, 8.773, 0.756], [10.31, 8.048, 10.285], [9.085, 4.909, 6.059], [1.543, 4.14, 0.941], [1.65, 9.383, 6.107], [3.71, 0.899, 3.236], [1.937, 6.363, 4.582], [4.312, 5.73, 5.233], [8.485, 10.673, 3.684]], "Ti": [[7.752, 5.784, 6.953], [2.725, 4.753, 5.227], [4.679, 5.609, 7.358], [1.744, 5.889, 1.487], [3.523, 7.327, 3.985], [4.992, 0.357, 1.907]], "Y": [[1.287, 2.289, 2.675], [5.185, 4.937, 1.532], [4.728, 2.433, 4.503], [3.326, 8.523, 7.402], [10.506, 5.994, 4.449], [8.348, 3.184, 3.115], [9.083, 7.342, 1.524], [7.166, 2.629, 7.426]]}}, "structure_relaxed_by_dft": {"cubic_cell_side_angstrom": 10.777, "positions_angstrom": {"Al": [[2.493, 2.112, 7.261], [4.199, 3.219, 9.338], [9.3, 0.019, 2.152], [7.282, 0.723, 4.794], [6.339, 8.145, 2.026], [1.227, 5.757, 7.522], [10.443, 0.778, 7.743], [0.035, 8.763, 6.449], [1.272, 8.284, 10.396], [4.683, 0.734, 7.277], [1.123, 3.779, 10.034], [7.586, 10.197, 10.579], [1.07, 9.502, 2.421], [6.418, 2.259, 0.148], [10.457, 1.277, 0.102], [8.493, 9.037, 4.465]], "Hf": [[9.719, 6.623, 9.085], [10.145, 3.099, 5.948], [2.318, 0.182, 10.097], [2.739, 10.293, 4.627], [8.612, 3.913, 10.262], [6.85, 8.875, 7.382], [6.78, 6.114, 3.93]], "O": [[9.132, 0.098, 0.345], [3.951, 8.694, 5.175], [9.911, 8.134, 5.043], [8.603, 5.442, 3.318], [7.431, 2.441, 9.542], [0.364, 0.628, 9.329], [5.256, 7.269, 3.328], [10.536, 3.484, 3.997], [2.386, 8.66, 3.229], [9.868, 1.724, 2.004], [5.124, 2.142, 8.299], [6.307, 4.628, 6.704], [1.363, 1.417, 0.691], [3.445, 1.036, 5.893], [1.156, 0.165, 3.495], [2.801, 3.557, 3.871], [0.21, 7.213, 7.434], [7.37, 3.495, 1.07], [10.326, 2.967, 10.289], [4.858, 3.075, 0.216], [7.262, 7.02, 5.673], [6.685, 6.397, 1.578], [8.183, 7.357, 8.034], [3.061, 0.696, 8.251], [8.329, 2.247, 5.154], [0.501, 5.117, 8.985], [6.024, 4.251, 3.467], [3.395, 3.569, 6.562], [5.202, 9.464, 2.175], [9.21, 5.714, 0.067], [3.39, 5.961, 2.298], [7.394, 9.816, 5.666], [1.983, 6.748, 10.763], [9.917, 10.061, 7.098], [2.863, 6.282, 7.388], [5.41, 7.216, 7.619], [7.691, 8.016, 3.277], [3.945, 0.431, 0.419], [2.425, 3.052, 9.067], [4.678, 4.868, 8.99], [1.569, 9.557, 0.762], [2.203, 9.069, 9.158], [10.13, 9.234, 2.308], [0.895, 4.643, 6.189], [6.026, 1.288, 6.048], [9.297, 2.126, 7.566], [6.546, 0.628, 0.682], [7.372, 9.982, 8.881], [8.354, 4.864, 8.545], [0.282, 6.506, 2.358], [5.072, 9.827, 7.484], [0.837, 1.822, 6.705], [6.336, 1.417, 3.36], [7.456, 8.751, 0.757], [10.314, 8.029, 10.287], [9.073, 4.896, 6.056], [1.567, 4.13, 0.94], [1.649, 9.388, 6.107], [3.709, 0.902, 3.243], [1.933, 6.359, 4.585], [4.312, 5.733, 5.233], [8.473, 10.663, 3.676]], "Ti": [[7.736, 5.783, 6.943], [2.724, 4.751, 5.223], [4.67, 5.599, 7.35], [1.765, 5.874, 1.503], [3.526, 7.326, 3.993], [4.983, 0.363, 1.901]], "Y": [[1.284, 2.289, 2.674], [5.185, 4.905, 1.51], [4.728, 2.447, 4.503], [3.323, 8.523, 7.398], [10.487, 5.982, 4.453], [8.328, 3.182, 3.103], [9.08, 7.318, 1.535], [7.161, 2.636, 7.402]]}}, "run_times": ["melt and quench on the learned potential PET-MAD-S 1.6 (with VASP's single points, to correct its pressure), 6 runs (99 to 104 atoms): 4,657 to 6,939 s each on 4 vCPUs (AMD EPYC).", "r²SCAN+rVV10 relaxation in VASP, 6 runs (99 to 104 atoms): 278 to 752 s each on 16 vCPUs (AMD EPYC).", "r²SCAN response to a field in VASP, 4 runs (99 to 104 atoms): 828 to 2,188 s each on 16 vCPUs (AMD EPYC, Intel Xeon).", "r²SCAN+rVV10 force constants in VASP, 4 runs (99 to 104 atoms): 755 to 1,021 s each on 16 vCPUs (AMD EPYC, Intel Xeon).", "r²SCAN+rVV10 elastic constants in VASP, 6 runs (99 to 104 atoms): 780 to 1,840 s each on 16 vCPUs (AMD EPYC, Intel Xeon).", "HSE06 levels in VASP, 4 runs (99 to 104 atoms): 173 to 310 s each on 16 vCPUs (Intel Xeon).", "r²SCAN optical spectrum in VASP, 4 runs (99 to 104 atoms): 532 to 766 s each on 16 vCPUs (AMD EPYC)."]}